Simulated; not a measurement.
{"formula": "LaCuIn", "space_group": "P-62m", "property": "surface energy and work function", "of": {"face": "(0 0 0 1)", "terminations": ["Cu2In3, with La3Cu at 2.13 Å beneath it as cut", "La3Cu, with Cu2In3 at 2.13 Å beneath it as cut"]}, "method": {"name": "r²SCAN on a slab", "program": "dft", "known_error": "In our r²SCAN tests, work functions were 0.2 eV too low on average and up to 0.7 (37 faces of 16 crystals), and five elements' mean surface energies within 21% of measurement; compounds' are untested."}, "notes": ["The surface stress is rough: in our test on one face of a metal, it went from 0.8 to 1.9 N/m with the mesh and the thickness.", "The cut breaks 18.1 La–In (3.35 to 3.48 Å), 12.1 La–Cu (3.11 Å) and 6.0 Cu–In (2.80 Å) bonds per nm², for the two new faces together.", "The slab's two sides differ, so its energy and stress are their means, and any pair of numbers is in the order of the terminations.", "The slab is bare and stoichiometric. A learned potential (PET-OMat) chose its cut and starting positions, from which r²SCAN relaxed it, with its middle held. A reconstruction may have been missed, and no other thickness was tried."], "values": {"mean_surface_energy_J_per_m2": 1.2, "work_function_eV": [4.31, 2.75], "mean_tensile_surface_stress_averaged_over_directions_N_per_m": 1.1, "outer_atoms_move_out_from_slab_middle_A": [{"Cu": -0.11, "In": 0.03}, {"La": -0.06, "Cu": -0.16}]}, "structure": {"cell": {"a": 7.578, "c": 4.257}, "sites": [["La", "3f", 0.4182, 0, 0], ["Cu", "1a", 0, 0, 0], ["Cu", "2d", "1/3", "2/3", 0.5], ["In", "3g", 0.7598, 0, 0.5]], "relaxed_in": "r²SCAN", "starting_structure": "a calculated one from the Open Quantum Materials Database", "slab": {"atoms": 27, "thickness_A": 12.8, "surface_cell": {"a": 7.58, "b": 7.58, "gamma": 120.0}}}, "ground_state": {"method": "r²SCAN", "program": "dft", "energy_above_hull_meV_per_atom": 2, "magnetic_order": "none"}, "run_times": {"this_property": ["The learned potential PET-OMat, first guess at the structure, which DFT may not use (9 atoms): 10 s on 4 vCPUs (Intel Xeon).", "The learned potential PET-OMat, screening and relaxations of candidate slabs, 3 runs (at most 112 atoms): from 22 s (1 face) to 2.1 min (11 faces) on 16 vCPUs (Intel Xeon), summing to 3.0 min.", "r²SCAN relaxation in a fixed cell, 4 runs (cell with vacuum): from 35 s (27 atoms, 25 k-points, 5 steps) to 8.8 min (72 atoms, 15 k-points, 5 steps) on 16 vCPUs (AMD EPYC), summing to 12 min.", "r²SCAN single point, 5 runs: from 36 s (27 atoms, 64 k-points, cell with vacuum) to 7.8 min (72 atoms, 28 k-points, cell with vacuum) on 16 vCPUs (AMD EPYC), summing to 14 min.", "r²SCAN single point, 3 runs (9 atoms): from 48 s (1,024 k-points) to 2.6 min (1,127 k-points) on 4 vCPUs (AMD EPYC), summing to 5.7 min.", "Together these used 8.1 vCPU-hours.", "These runs were for 4 cuts of its faces together."]}}